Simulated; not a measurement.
{"material": "amorphous Ca₀.₆Be₀.₄O₁ on GaN", "family": "amorphous insulators on GaN and silicon carbide", "design": {"channel": "GaN", "host": "Ca", "guest": "Be", "share": 0.4, "nitrogen": 0}, "what": "one cell of amorphous Ca₀.₆Be₀.₄O₁", "formula": "Be25Ca38O63", "method": "Quenched from the melt with the learned potential PET-MAD, which also gave the vibrations, and relaxed with its cell in r²SCAN (our DFT code). The gap with vibrations is from one snapshot, so its difference from the gap at rest is noisy. A gap is at Γ. It passes over one filled level for every 20 anions, and up to as many empty ones that are spread over fewer than ten atoms. The optical permittivity is from r²SCAN in VASP.", "check_against_measurements": {"summary": "Barriers for holes were compared with 18 photoemission values from three groups, mostly of simple oxides on GaN. A change of insulator within one group's values was 0.63 eV off, against 1.03 eV for predicting no change, but among the metal oxides alone it was hardly better than predicting no change. Barriers for electrons failed the same check (1.6 eV off, no better than no change), and oxynitrides, the interface's own dipole and the other properties are unchecked.", "properties": {"barrier for holes": {"bar": "missed, with an error in a change of 0.63 eV, where 0.5 was allowed and predicting no change gives 1.03", "least_change_taken_as_resolved": "0.65 eV"}}, "failed": {"barrier for electrons": "an error in a change of 1.63 eV, against a bar of 0.50 and 1.60 for predicting no change"}}, "known_limit": "Against 12 measured cases on GaN and SiC, ten of this method's conduction edges were within about 0.8 eV, as often high as low. MgO's was about 3 eV too low, and that of an oxide of Al and Ti 1.5 eV too high. So a change in the barrier for electrons between insulators was no better than predicting none.", "caveats": ["By our own rule, a cell is partly crystallised if its cations' strongest Bragg peak is over half a perfect crystal's. Glassy ones have 0.15 to 0.4 of it, and some lie between.", "The hybrid's gaps of these glasses can miss those of real films by about 2 eV either way. Silica's is 9.9 eV against a measured 8.9 (Afanas'ev and Stesmans, 2000), and MgO's barriers on GaN are 2.3 eV for holes and 0.1 for electrons, against a measured 1.2 and 2.8 (Supardan and colleagues, 2019)."], "quench_ps": 13.8, "partly_crystallised": false, "density_g_cm3": 2.767, "optical_permittivity_zz": 3.041, "gap_ev": {"r2scan": 3.588, "hse06": 4.608, "dielectric_dependent_pbe0": 6.042, "dielectric_dependent_pbe0_with_vibrations": 5.86}, "cations": {"Be": {"anions_around": 3.36, "median_bond_angstrom": 1.57}, "Ca": {"anions_around": 5.711, "median_bond_angstrom": 2.363}}, "largest_force_left_ev_angstrom": 0.068, "structure_from_learned_potential": {"lattice_angstrom": [[11.983, 0.0, 0.0], [0.0, 11.983, 0.0], [0.0, 0.0, 11.983]], "sites_fractional": [["Be", 0.4002, 0.9098, 0.1023], ["Ca", 0.5757, 0.3266, 0.5426], ["Ca", 0.7694, 0.527, 0.9244], ["O", 0.3301, 0.5343, 0.3257], ["O", 0.1396, 0.581, 0.062], ["O", 0.9577, 0.8601, 0.881], ["Be", 0.6824, 0.7083, 0.5346], ["O", 0.2216, 0.7761, 0.2438], ["O", 0.6578, 0.5065, 0.0634], ["O", 0.0117, 0.6973, 0.7295], ["Ca", 0.1556, 0.4666, 0.6569], ["Ca", 0.7928, 0.4522, 0.6624], ["O", 0.306, 0.3276, 0.0479], ["O", 0.3897, 0.5644, 0.0792], ["Ca", 0.5448, 0.6511, 0.1358], ["Ca", 0.9247, 0.7146, 0.5539], ["Be", 0.0965, 0.8374, 0.4451], ["O", 0.679, 0.7624, 0.2344], ["Ca", 0.4969, 0.3962, 0.0828], ["O", 0.7564, 0.364, 0.4951], ["Ca", 0.6103, 0.9795, 0.4659], ["Ca", 0.7975, 0.19, 0.4435], ["O", 0.9722, 0.506, 0.6156], ["Be", 0.4668, 0.5343, 0.3347], ["O", 0.3068, 0.5741, 0.6688], ["O", 0.3845, 0.282, 0.5813], ["O", 0.6948, 0.8988, 0.9002], ["Ca", 0.9629, 0.5259, 0.1268], ["Ca", 0.2666, 0.7109, 0.0733], ["O", 0.7983, 0.471, 0.2516], ["O", 0.4926, 0.4657, 0.449], ["Ca", 0.1383, 0.1525, 0.4007], ["O", 0.8658, 0.168, 0.1294], ["Ca", 0.9533, 0.9853, 0.5627], ["O", 0.0889, 0.9036, 0.6851], ["Ca", 0.2402, 0.4444, 0.1839], ["O", 0.1865, 0.9331, 0.473], ["O", 0.4914, 0.8559, 0.1728], ["O", 0.485, 0.691, 0.9266], ["O", 0.2926, 0.0751, 0.9282], ["O", 0.6315, 0.1408, 0.5685], ["Be", 0.7252, 0.1503, 0.6622], ["Ca", 0.3525, 0.2403, 0.8879], ["O", 0.1747, 0.3253, 0.5426], ["Ca", 0.3202, 0.3706, 0.4227], ["Ca", 0.0049, 0.2509, 0.6056], ["Be", 0.2625, 0.9711, 0.0043], ["Be", 0.0065, 0.9551, 0.9709], ["O", 0.1391, 0.9249, 0.9914], ["Be", 0.3153, 0.6052, 0.7942], ["Be", 0.5912, 0.1979, 0.8334], ["Ca", 0.828, 0.9959, 0.8015], ["O", 0.7, 0.9366, 0.1172], ["O", 0.8705, 0.8641, 0.6708], ["Ca", 0.6905, 0.116, 0.1818], ["Ca", 0.1887, 0.7449, 0.6555], ["O", 0.3007, 0.9785, 0.651], ["O", 0.9745, 0.8686, 0.4116], ["Be", 0.3171, 0.9269, 0.5164], ["O", 0.5884, 0.6859, 0.6209], ["Ca", 0.4579, 0.0011, 0.871], ["Be", 0.2625, 0.2857, 0.6285], ["Be", 0.9926, 0.5715, 0.7271], ["O", 0.2407, 0.2686, 0.2892], ["O", 0.5883, 0.0725, 0.9923], ["O", 0.9452, 0.9458, 0.102], ["Be", 0.9767, 0.8325, 0.7472], ["Be", 0.6287, 0.5799, 0.6854], ["O", 0.7179, 0.6051, 0.7715], ["Be", 0.6595, 0.9692, 0.9986], ["Be", 0.3881, 0.7786, 0.8817], ["O", 0.7713, 0.6179, 0.5157], ["O", 0.2697, 0.7115, 0.8488], ["O", 0.483, 0.1578, 0.7747], ["Ca", 0.0556, 0.6922, 0.9196], ["Ca", 0.1402, 0.036, 0.8183], ["O", 0.1093, 0.1016, 0.6002], ["Ca", 0.1646, 0.6264, 0.3343], ["O", 0.5659, 0.4921, 0.2462], ["Be", 0.6186, 0.7445, 0.3475], ["Be", 0.5518, 0.1891, 0.0257], ["O", 0.9759, 0.0745, 0.903], ["Ca", 0.8217, 0.8847, 0.3007], ["Ca", 0.9263, 0.4421, 0.4104], ["Ca", 0.8772, 0.228, 0.946], ["O", 0.3635, 0.5106, 0.8685], ["Be", 0.9494, 0.0696, 0.1498], ["O", 0.3065, 0.9878, 0.1406], ["Be", 0.6188, 0.8596, 0.1754], ["Be", 0.6886, 0.4829, 0.1844], ["O", 0.4196, 0.9824, 0.453], ["Be", 0.9755, 0.4225, 0.8861], ["O", 0.3519, 0.8023, 0.5594], ["Be", 0.1681, 0.984, 0.6041], ["O", 0.7096, 0.1649, 0.7896], ["O", 0.5245, 0.2159, 0.1466], ["O", 0.0044, 0.3737, 0.0028], ["O", 0.0519, 0.0961, 0.2288], ["Ca", 0.0077, 0.276, 0.2163], ["Ca", 0.3776, 0.8329, 0.3281], ["O", 0.8927, 0.6443, 0.0024], ["Ca", 0.6141, 0.7623, 0.8003], ["O", 0.1095, 0.7147, 0.4869], ["O", 0.848, 0.1313, 0.6205], ["O", 0.4412, 0.8449, 0.7719], ["O", 0.7331, 0.0411, 0.3455], ["Ca", 0.1928, 0.4409, 0.9442], ["O", 0.5938, 0.4585, 0.6694], ["O", 0.3648, 0.8692, 0.9842], ["O", 0.5088, 0.6778, 0.3551], ["Be", 0.3754, 0.8683, 0.6686], ["O", 0.056, 0.5069, 0.823], ["O", 0.061, 0.4723, 0.2796], ["Be", 0.4189, 0.5857, 0.9567], ["Ca", 0.8298, 0.8161, 0.016], ["Ca", 0.1246, 0.9286, 0.1862], ["O", 0.6754, 0.8053, 0.4468], ["O", 0.2462, 0.322, 0.7523], ["Ca", 0.3317, 0.1755, 0.1587], ["Ca", 0.4339, 0.6334, 0.5332], ["Ca", 0.425, 0.4154, 0.7247], ["Ca", 0.4365, 0.1093, 0.6057], ["O", 0.9717, 0.2544, 0.4145], ["Ca", 0.6781, 0.5062, 0.3999], ["O", 0.8676, 0.3876, 0.8297], ["O", 0.5515, 0.2787, 0.9334]]}, "structure_after_r2scan": {"lattice_angstrom": [[10.988, 0.173, -0.083], [0.173, 12.364, 0.251], [-0.083, 0.251, 12.184]], "sites_fractional": [["Be", 0.4178, 0.8918, 0.0929], ["Ca", 0.5715, 0.3258, 0.5524], ["Ca", 0.7181, 0.5437, 0.9253], ["O", 0.3247, 0.5405, 0.3278], ["O", 0.1274, 0.5865, 0.067], ["O", 0.9399, 0.8661, 0.8887], ["Be", 0.6711, 0.743, 0.4881], ["O", 0.2246, 0.7695, 0.2507], ["O", 0.6867, 0.4657, 0.0855], ["O", 0.9994, 0.7079, 0.7341], ["Ca", 0.1215, 0.5028, 0.6771], ["Ca", 0.7856, 0.4068, 0.6956], ["O", 0.292, 0.323, 0.0504], ["O", 0.3952, 0.5617, 0.0816], ["Ca", 0.5707, 0.6245, 0.1456], ["Ca", 0.9111, 0.7082, 0.5522], ["Be", 0.0897, 0.8297, 0.4613], ["O", 0.7111, 0.7619, 0.2079], ["Ca", 0.4899, 0.3859, 0.0702], ["O", 0.7784, 0.357, 0.5157], ["Ca", 0.5848, 0.0077, 0.4369], ["Ca", 0.7917, 0.2227, 0.3912], ["O", 0.931, 0.5311, 0.6191], ["Be", 0.4699, 0.5215, 0.3377], ["O", 0.3065, 0.5845, 0.6823], ["O", 0.37, 0.3025, 0.5974], ["O", 0.6671, 0.9229, 0.8918], ["Ca", 0.931, 0.5141, 0.1336], ["Ca", 0.2682, 0.7135, 0.0757], ["O", 0.8014, 0.4034, 0.2807], ["O", 0.4927, 0.4649, 0.4575], ["Ca", 0.173, 0.1145, 0.3994], ["O", 0.8836, 0.176, 0.1539], ["Ca", 0.9177, 0.9798, 0.5599], ["O", 0.0679, 0.9119, 0.6874], ["Ca", 0.2428, 0.4585, 0.1826], ["O", 0.1737, 0.9243, 0.4912], ["O", 0.4823, 0.8086, 0.1699], ["O", 0.5307, 0.6697, 0.9358], ["O", 0.2905, 0.0594, 0.916], ["O", 0.6295, 0.1499, 0.5333], ["Be", 0.7177, 0.1718, 0.6304], ["Ca", 0.3305, 0.2271, 0.8908], ["O", 0.1403, 0.3679, 0.5616], ["Ca", 0.2976, 0.3815, 0.4295], ["Ca", 0.0101, 0.2259, 0.6004], ["Be", 0.2723, 0.9635, 0.0005], ["Be", 0.9989, 0.9567, 0.9875], ["O", 0.1404, 0.9123, 1.0], ["Be", 0.3287, 0.6026, 0.8039], ["Be", 0.573, 0.2163, 0.798], ["Ca", 0.8203, 0.0189, 0.8116], ["O", 0.6518, 0.9469, 0.1038], ["O", 0.8326, 0.871, 0.6824], ["Ca", 0.6974, 0.1113, 0.1667], ["Ca", 0.193, 0.755, 0.6694], ["O", 0.313, 0.9437, 0.6621], ["O", 0.9579, 0.8611, 0.4289], ["Be", 0.3187, 0.921, 0.5107], ["O", 0.6362, 0.7011, 0.6007], ["Ca", 0.455, 0.976, 0.8399], ["Be", 0.2434, 0.3256, 0.6446], ["Be", 0.9212, 0.5933, 0.7406], ["O", 0.2507, 0.2637, 0.3016], ["O", 0.6838, 0.1202, 0.9647], ["O", 0.9379, 0.9545, 0.1195], ["Be", 0.957, 0.8362, 0.7504], ["Be", 0.673, 0.5993, 0.6716], ["O", 0.776, 0.6115, 0.7571], ["Be", 0.6598, 0.9976, 0.9863], ["Be", 0.4231, 0.762, 0.8847], ["O", 0.766, 0.6746, 0.4201], ["O", 0.2897, 0.7027, 0.8651], ["O", 0.4739, 0.1389, 0.7688], ["Ca", 0.0283, 0.6858, 0.9254], ["Ca", 0.1278, 0.0156, 0.8257], ["O", 0.1572, 0.1042, 0.6105], ["Ca", 0.1485, 0.6313, 0.3383], ["O", 0.5573, 0.4522, 0.253], ["Be", 0.6644, 0.7223, 0.3285], ["Be", 0.5795, 0.2031, 0.9898], ["O", 0.9722, 0.0747, 0.9228], ["Ca", 0.8235, 0.8923, 0.2983], ["Ca", 0.9641, 0.4192, 0.4423], ["Ca", 0.8778, 0.2325, 0.9769], ["O", 0.3822, 0.5081, 0.8795], ["Be", 0.9685, 0.075, 0.1631], ["O", 0.3287, 0.9823, 0.124], ["Be", 0.6115, 0.8452, 0.1665], ["Be", 0.6876, 0.4277, 0.2062], ["O", 0.38, 0.0176, 0.4498], ["Be", 0.9456, 0.4301, 0.9087], ["O", 0.385, 0.8021, 0.5391], ["Be", 0.1699, 0.9767, 0.6148], ["O", 0.6666, 0.2535, 0.7151], ["O", 0.5285, 0.2051, 0.1057], ["O", 0.0034, 0.3809, 0.0179], ["O", 0.0921, 0.0908, 0.2255], ["Ca", 0.0358, 0.2763, 0.234], ["Ca", 0.4057, 0.7842, 0.3389], ["O", 0.8528, 0.6483, 0.0098], ["Ca", 0.679, 0.7858, 0.7708], ["O", 0.1137, 0.71, 0.5014], ["O", 0.8483, 0.1242, 0.6488], ["O", 0.4716, 0.8109, 0.7624], ["O", 0.7423, 0.0524, 0.3363], ["Ca", 0.1833, 0.4475, 0.9454], ["O", 0.5983, 0.4977, 0.6681], ["O", 0.388, 0.8592, 0.9738], ["O", 0.5467, 0.6435, 0.3375], ["Be", 0.4077, 0.8457, 0.6558], ["O", 0.0091, 0.5189, 0.8355], ["O", 0.0642, 0.4694, 0.2881], ["Be", 0.432, 0.586, 0.9631], ["Ca", 0.8064, 0.8189, 0.0318], ["Ca", 0.1435, 0.9227, 0.187], ["O", 0.6262, 0.832, 0.4022], ["O", 0.2305, 0.3477, 0.768], ["Ca", 0.3251, 0.1693, 0.1598], ["Ca", 0.4548, 0.6145, 0.5557], ["Ca", 0.4421, 0.4111, 0.748], ["Ca", 0.3818, 0.1199, 0.6082], ["O", 0.992, 0.2268, 0.4185], ["Ca", 0.692, 0.5017, 0.4087], ["O", 0.8264, 0.3857, 0.8726], ["O", 0.5326, 0.2877, 0.8992]]}, "run_times": ["r²SCAN and HSE06 on the channel's crystal in our DFT code (4 atoms): 11 s on 16 vCPUs (Intel Xeon).", "melt, quench and vibrations of the glass with PET-MAD, 6 runs (126 atoms): 2,873 to 4,434 s each on 4 vCPUs (AMD EPYC).", "r²SCAN relaxation of the glass in our DFT code, 6 runs (126 atoms): 297 to 685 s each on 16 vCPUs (Intel Xeon).", "levels of the glass in our DFT code, once with HSE06 and twice with dielectric-dependent PBE0, 6 runs (126 atoms): 255 to 727 s each on 16 vCPUs (Intel Xeon).", "melt and quench of the insulator on the channel with PET-MAD, 10 runs (307 atoms): 1,385 to 1,849 s each on 16 vCPUs (AMD EPYC).", "r²SCAN relaxation of the stack in our DFT code, 10 runs (397 atoms): 502 to 1,401 s each on 16 vCPUs (Intel Xeon)."]}